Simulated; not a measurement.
{"material": "amorphous AlN", "defect": "P in place of Al", "method": "These results are calculated by density functional theory, in the hybrid HSE06 unless a key names another functional. The film is modelled by 6 periodic cells, with no surface, which were chosen from 12 for a low energy and a wide gap. First the learned potential PET-MAD-S 1.6 quenched them from the melt at about 100 K/ps, with springs to keep hot anions from pairing. r²SCAN then aged each by keeping whichever of over 100 local disturbances lowered it, and r²SCAN+rVV10 relaxed it to zero stress. Plain r²SCAN then relaxed its atoms once more. Each site is a random Al atom of a cell. The film only relaxes about the defect, and isn't melted or annealed with it, so an impurity that was there during growth may be bonded otherwise. Our plane-wave PAW DFT code relaxed each charge at fixed volume and spin, first in r²SCAN (500 eV) from distorted starts and from the neighbouring charges' structures, and then in HSE06 (450 eV) from the best of those, at the k-point (¼, ¼, ¼), with Γ too for the band edges. Spin–orbit coupling and zero-point motion are left out. Charged cells have Kumagai and Oba's correction, and vertical levels that of Gake et al., both in our own code, with the film's dielectric constants from perturbation theory in r²SCAN, at Γ in one to three of its cells.", "known_error": "In our tests, mostly on vacancies, H and main-group guests in oxides and nitrides, a site's thermodynamic level in HSE06 moved by 0.05 eV in VASP at the same structures (root mean square), by 0.2 in a cell four times as large, and by 0.2 with 60% more starts, which moved a mean of six sites by 0.1. Most hardly moved, and a few by 1 eV or more. Those starts moved HSE06's vertical levels by 0.4 eV, and formation energies in both HSE06 and r²SCAN by 0.2, apart from two sites in Si₃N₄. Where we compared them, HSE06's gaps of such cells lay from about 1.5 eV under measured ones (SiO₂ and AlN) to about 1 over (Nb₂O₅), so whether a level near an edge is in a real film's gap isn't settled.", "check_against_measurements": "We found no measured level of an identified defect in an amorphous nitride. In HSE06, eleven vertical levels in amorphous oxides were 0.9 eV from measured absorption, photoemission and detrapping energies (root mean square), which misses our bar of 0.6, though an absorption also has the attraction that these leave out. The error in a change was 1.2 eV, against 2.1 for predicting none. HSE06's thermodynamic levels in two silicate glasses failed against redox potentials in melts: under 80% of pairs were in order, and changes were worse than predicting none. A melt compensates each charge and these cells don't, and the errors follow the defect's charge, by about 1 eV for each unit.", "definitions": "A level is the Fermi level at which two relaxed charges are equal in energy, whatever barrier lies between them. A vertical level keeps the atoms of its first charge, and has no attraction between electron and hole. Each method's edges are its own highest filled and lowest empty levels of the same cell with nothing added. They can be tail states, and they and the film's own traps can lie on the miscoordinated atoms that a fast quench leaves. U is the level at which a charge gains an electron less that at which it loses one. It is given only at sites where every carrier is on or beside the defect, and the spin on the P changes in both steps with no bond between anions made or broken, so its mean needn't be the difference of the mean levels. A carrier counts as spread if under about half of it lies in a sphere of 15 atoms' volume. So small a cell can't hold a shallow, hydrogen-like state. A state with no unpaired electron is spin-restricted. Each method has its own state of each charge, which is the lowest that it found, except that one with a spread carrier has to be 0.7 eV lower to count, and one with a carrier trapped elsewhere 0.5 eV. Charges that weren't tried can be lower, as the film itself can trap further carriers. A bond is any contact within 0.45 Å of the covalent radii's sum that no third atom bridges at over 80°. Formation energies have the Fermi level at the method's own valence edge, and exchange atoms with black P and fcc Al. They leave out what the glass itself gained, where undoing the defect shows a gain. If the P held all the change, its formal valence would be the charge plus 3.", "charges_tried": ["+2", "+1", "0", "−1"], "sites": 6, "levels": [{"charges": "+2/+1", "above_valence_edge_in_hse06_ev": {"mean": 2.19, "standard_deviation": 0.31, "sites": 6}, "below_conduction_edge_in_hse06_ev": {"mean": 1.33, "standard_deviation": 0.21, "sites": 6}, "above_valence_edge_by_site_in_hse06_ev": [2.79, 1.92, 2.11, 2.23, 1.99, 2.1], "above_valence_edge_in_r2scan_ev": {"mean": 1.44, "standard_deviation": 0.32, "sites": 6}}, {"charges": "+1/0", "above_valence_edge_in_hse06_ev": {"mean": 1.32, "standard_deviation": 0.27, "sites": 6}, "below_conduction_edge_in_hse06_ev": {"mean": 2.2, "standard_deviation": 0.3, "sites": 6}, "above_valence_edge_by_site_in_hse06_ev": [1.15, 1.57, 1.3, 1.3, 0.94, 1.66], "above_valence_edge_in_r2scan_ev": {"mean": 0.82, "standard_deviation": 0.28, "sites": 6}}, {"charges": "0/−1", "above_valence_edge_in_hse06_ev": {"mean": 3.04, "standard_deviation": 0.49, "sites": 6}, "below_conduction_edge_in_hse06_ev": {"mean": 0.48, "standard_deviation": 0.47, "sites": 6}, "above_valence_edge_by_site_in_hse06_ev": [3.58, 3.29, 2.54, 2.43, 2.88, 3.51], "above_valence_edge_where_all_carriers_are_on_or_beside_the_defect_in_hse06_ev": {"mean": 2.85, "standard_deviation": 0.64, "sites": 3}, "above_valence_edge_in_r2scan_ev": {"mean": 2.46, "standard_deviation": 0.59, "sites": 6}, "notes_on_hse06": ["At 3 of the 6 sites a carrier lies mainly on the film's atoms beyond the defect's first neighbours at charge −1, in a trap that the film has anyway or that the defect made.", "At 1 of the 6 sites it lies above the conduction edge, so charge −1 is at best metastable."]}, {"charges": "+2/0", "above_valence_edge_in_hse06_ev": {"mean": 1.75, "standard_deviation": 0.17, "sites": 6}, "below_conduction_edge_in_hse06_ev": {"mean": 1.76, "standard_deviation": 0.11, "sites": 6}, "above_valence_edge_by_site_in_hse06_ev": [1.97, 1.75, 1.7, 1.76, 1.47, 1.88], "above_valence_edge_in_r2scan_ev": {"mean": 1.13, "standard_deviation": 0.18, "sites": 6}}], "vertical_levels": [{"from_charge": "+1", "to_charge": "+2", "above_valence_edge_in_hse06_ev": {"mean": 0.01, "standard_deviation": 0.2, "sites": 5}, "below_conduction_edge_in_hse06_ev": {"mean": 3.53, "standard_deviation": 0.28, "sites": 5}, "above_valence_edge_by_site_in_hse06_ev": [0.05, 0.0, 0.24, -0.31, null, 0.07], "notes_on_hse06": ["At 2 of the 6 sites it lies within the valence band.", "At 1 of the 6 sites there is no value, as a carrier lay away from the defect, the orbital nearest the gap wasn't the defect's, the changed state wasn't found on it, or a calculation failed. The mean leaves such sites out."]}, {"from_charge": "+1", "to_charge": "0", "above_valence_edge_in_hse06_ev": {"mean": 2.74, "standard_deviation": 0.3, "sites": 6}, "below_conduction_edge_in_hse06_ev": {"mean": 0.78, "standard_deviation": 0.28, "sites": 6}, "above_valence_edge_by_site_in_hse06_ev": [2.85, 3.03, 2.97, 2.69, 2.2, 2.69]}, {"from_charge": "0", "to_charge": "+1", "above_valence_edge_in_hse06_ev": {"mean": 0.2, "standard_deviation": 0.31, "sites": 5}, "below_conduction_edge_in_hse06_ev": {"mean": 3.34, "standard_deviation": 0.37, "sites": 5}, "above_valence_edge_by_site_in_hse06_ev": [0.0, 0.21, -0.05, 0.11, null, 0.72], "notes_on_hse06": ["At 2 of the 6 sites it lies within the valence band.", "At 1 of the 6 sites there is no value, as a carrier lay away from the defect, the orbital nearest the gap wasn't the defect's, the changed state wasn't found on it, or a calculation failed. The mean leaves such sites out."]}, {"from_charge": "−1", "to_charge": "0", "above_valence_edge_in_hse06_ev": {"mean": 1.16, "standard_deviation": 0.13, "sites": 3}, "below_conduction_edge_in_hse06_ev": {"mean": 2.42, "standard_deviation": 0.27, "sites": 3}, "above_valence_edge_by_site_in_hse06_ev": [1.11, null, 1.31, 1.06, null, null], "notes_on_hse06": ["At 3 of the 6 sites there is no value, as a carrier lay away from the defect, the orbital nearest the gap wasn't the defect's, the changed state wasn't found on it, or a calculation failed. The mean leaves such sites out."]}], "u_by_charge_in_hse06_ev": {"+1": {"mean": -0.87, "standard_deviation": 0.47, "sites": 6}, "0": {"mean": 1.61, "standard_deviation": 0.72, "sites": 3}}, "states_in_hse06": [{"charge": "+2", "sites_where_it_is_the_lowest_of_the_charges_tried_somewhere_in_the_gap": 6, "sites_by_unpaired_electrons": {"0": 6}, "bonds_of_the_added_P": {"N": {"mean_number": 4.0, "mean_length_angstrom": 1.69}}, "formation_energy_in_r2scan_ev": {"mean": 0.92, "standard_deviation": 0.54, "sites": 6}}, {"charge": "+1", "sites_by_where_its_carriers_lie": {"on or beside the defect": 6}, "sites_where_it_is_the_lowest_of_the_charges_tried_somewhere_in_the_gap": 0, "sites_by_unpaired_electrons": {"1": 6}, "sites_by_element_with_most_spin": {"P": 6}, "spin_on_the_added_P_where_the_state_has_unpaired_electrons": {"mean": 0.44, "standard_deviation": 0.04, "sites": 6}, "bonds_of_the_added_P": {"N": {"mean_number": 3.2, "mean_length_angstrom": 1.7}}, "formation_energy_in_r2scan_ev": {"mean": 2.37, "standard_deviation": 0.61, "sites": 6}}, {"charge": "0", "sites_by_where_its_carriers_lie": {"on or beside the defect": 6}, "sites_where_it_is_the_lowest_of_the_charges_tried_somewhere_in_the_gap": 6, "sites_by_unpaired_electrons": {"0": 6}, "bonds_of_the_added_P": {"N": {"mean_number": 3.0, "mean_length_angstrom": 1.74}, "Al": {"mean_number": 0.3, "mean_length_angstrom": 2.41}}, "formation_energy_in_r2scan_ev": {"mean": 3.19, "standard_deviation": 0.71, "sites": 6}}, {"charge": "−1", "sites_by_where_its_carriers_lie": {"on or beside the defect": 3, "some trapped elsewhere in the film": 3}, "sites_where_it_is_the_lowest_of_the_charges_tried_somewhere_in_the_gap": 5, "sites_by_unpaired_electrons": {"1": 6}, "sites_by_element_with_most_spin": {"P": 3, "Al": 3}, "the_guests_spin_and_bonds_are_of": "the 3 of these sites with no carrier elsewhere", "spin_on_the_added_P_where_the_state_has_unpaired_electrons": {"mean": 0.55, "standard_deviation": 0.04, "sites": 3}, "bonds_of_the_added_P": {"N": {"mean_number": 2.0, "mean_length_angstrom": 1.72}, "Al": {"mean_number": 1.0, "mean_length_angstrom": 2.59}}, "formation_energy_in_r2scan_ev": {"mean": 5.65, "standard_deviation": 0.93, "sites": 6}}], "film": {"cells": 6, "atoms_in_a_cell": {"Al": 54, "N": 54}, "atoms_of_all_its_cells_by_number_of_bonds_in_r2scan": {"Al": {"3": 6, "4": 301, "5": 17}, "N": {"3": 14, "4": 291, "5": 19}}, "density_in_r2scan_rvv10_g_per_cm3": 3.12, "static_dielectric_constant_in_r2scan": 9.81, "electronic_dielectric_constant_in_r2scan": 4.37, "gap_in_hse06_ev": 3.52, "gap_in_r2scan_ev": 2.77, "cells_found_to_trap_one_hole_stably_with_nothing_added_in_hse06": "6 of 6", "level_of_that_hole_above_valence_edge_in_hse06_ev": {"mean": 0.6, "standard_deviation": 0.09, "sites": 6}, "cells_found_to_trap_one_electron_stably_with_nothing_added_in_hse06": "5 of 6", "level_of_that_electron_above_valence_edge_in_hse06_ev": {"mean": 3.32, "standard_deviation": 0.23, "sites": 6}}, "run_times": ["a batch of r²SCAN relaxations in our DFT code, 154 runs (108 atoms): 9 to 788 s each on 16 vCPUs (AMD EPYC, Intel Xeon).", "a batch of r²SCAN single points in our DFT code, 6 runs (108 atoms): 7 to 10 s each on 16 vCPUs (AMD EPYC).", "a batch of HSE06 relaxations in our DFT code, 38 runs (108 atoms): 36 to 296 s each on 16 vCPUs (AMD EPYC).", "a batch of HSE06 single points in our DFT code, 12 runs (108 atoms): 16 to 330 s each on 16 vCPUs (AMD EPYC)."]}